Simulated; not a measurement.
{"material": "amorphous Si₉₅Y₅ oxynitride with 91% N", "family": "silicate glasses and oxynitrides", "design": {"base": "Si", "second": "Y", "second_percent": 5, "third": null, "third_percent": 0, "fourth": null, "fourth_percent": 0, "nitrogen": 91}, "nominal_atomic_percent": {"N": 52.4, "O": 5.18, "Si": 40.3, "Y": 2.12}, "method": "One cell of this glass, which learned potentials quenched from the melt and DFT then relaxed. One cell's values scatter about the glass's. Springs kept the hot anions from pairing. So fast a quench leaves more disorder than a real glass has, and the composition may really crystallise or unmix. VASP then calculated the cells in r²SCAN+rVV10 at one k-point, without spin. A cell counts as relaxed if no force is over 0.15 eV/Å. A learned potential proposes how the ions follow a strain or a field, and directions in which it slides are pinned. That can leave one cell's modulus a fifth too high. The moduli are Voigt's averages, an upper bound. Neighbours are counted within 1.32 times the cation's usual distance to its three nearest anions, and their means are over the cations. The mean bond length averages each kind of bond's median. The formation energy is from the elements' crystals and molecules, whose runs had their own cutoff and k-meshes, with no correction. The electrons' responses are plain r²SCAN's. The spectrum is of independent electrons on a finer mesh, with the empty bands raised by HSE06's shift. Tauc's line is fitted where α is 30,000 to 200,000 per cm, and no gap is given where it ends well below the cells' lowest transitions. The index is at 633 nm, from ε∞ in a finite field, with that spectrum's dispersion.", "check_against_measurements": {"summary": "Against measurements on dense films and bulk glasses of oxides and oxynitrides, this method's mean error, and its root-mean-square error in a change, were: density 1% low and 5% (45 cases); Young's modulus 18% low and 21% (29 cases); index 1% high and 3% (34 cases); dielectric constant κ 3% low and 37% (76 cases); Tauc gap 13% low and 23% (31 cases, and 1 with no value). Over amorphous materials of all sorts, they were 1% high and 2% for 50 bond lengths, and 1% high and 13% for 53 coordination numbers. No formation energy or thermal conductivity was compared.", "properties": {"density": {"bar": "met", "least_change_taken_as_resolved": "12%"}, "Young's modulus": {"bar": "missed, with an error in a change of 21% (23% among films), against a bar of 11% and 64% for predicting no change", "least_change_taken_as_resolved": "26%"}, "refractive index": {"bar": "missed, with an error in a change of 4.1% among films, against a bar of 3.5% and 19% for predicting no change", "least_change_taken_as_resolved": "7%"}, "dielectric constant κ": {"bar": "missed, with an error in a change of 37% (45% among films), against a bar of 15% and 90% for predicting no change", "least_change_taken_as_resolved": "45%"}, "Tauc gap": {"bar": "missed, with an error in a change of 23%, against a bar of 9% and 39% for predicting no change", "least_change_taken_as_resolved": "26%"}, "mean bond length": {"bar": "missed, with an error in a change of 2.7% among films, against a bar of 2% and 22% for predicting no change", "least_change_taken_as_resolved": "4%"}, "mean coordination number": {"bar": "missed, with an error in a change of 13% (15% among films), against a bar of 10% and 69% for predicting no change", "least_change_taken_as_resolved": "17%"}}}, "atoms_in_the_cell": {"N": 52, "O": 5, "Si": 40, "Y": 2}, "density_g_per_cm3": 3.24, "youngs_modulus_gpa": 242.581, "mean_coordination": 4.071, "mean_bond_length_angstrom": 1.782, "formation_energy_ev_per_atom": -1.241, "bulk_modulus_gpa": 165.669, "shear_modulus_gpa": 96.572, "hse06_gap_between_levels_at_gamma_ev": 0.132, "failures": ["It gave no response to a field. Its gap in r²SCAN is under 0.25 eV, which is too narrow for a finite field."], "structure_from_the_learned_potential": {"cubic_cell_side_angstrom": 10.255, "positions_angstrom": {"N": [[6.141, 0.043, 7.542], [5.989, 4.968, 9.427], [8.112, 6.316, 5.889], [3.501, 0.07, 0.963], [0.406, 0.338, 3.795], [4.799, 8.133, 0.18], [1.138, 5.86, 7.954], [9.732, 2.32, 8.911], [1.802, 4.028, 9.806], [1.363, 2.337, 1.806], [4.548, 9.302, 5.168], [7.399, 7.904, 4.149], [6.543, 2.369, 3.275], [7.986, 0.259, 3.705], [6.744, 4.254, 6.89], [10.165, 7.183, 0.105], [1.942, 1.313, 9.487], [4.781, 2.511, 8.295], [4.932, 5.632, 1.71], [5.535, 9.527, 2.574], [3.313, 5.253, 7.04], [8.689, 5.477, 8.531], [3.42, 0.445, 7.318], [1.777, 2.915, 7.262], [8.928, 5.458, 3.277], [7.46, 7.769, 9.18], [7.995, 9.031, 1.39], [7.382, 3.792, 1.121], [1.032, 5.367, 5.174], [8.468, 10.118, 8.875], [9.358, 3.779, 6.183], [7.146, 2.462, 9.007], [9.623, 8.784, 5.412], [1.14, 5.276, 2.152], [4.01, 3.883, 3.466], [8.477, 1.427, 1.04], [1.99, 7.872, 6.085], [1.138, 9.766, 1.313], [4.752, 8.009, 7.452], [3.836, 6.573, 4.442], [0.694, 10.191, 7.489], [0.464, 7.577, 2.988], [6.201, 5.301, 4.177], [7.815, 6.254, 0.856], [2.725, 9.124, 3.565], [1.466, 2.773, 4.552], [3.877, 1.436, 3.398], [6.134, 0.331, 10.254], [2.571, 7.423, 1.311], [2.52, 8.786, 9.12], [3.571, 6.222, 9.474], [8.855, 1.023, 6.241]], "O": [[3.995, 2.622, 5.769], [4.897, 2.994, 1.109], [9.257, 2.537, 3.365], [9.883, 7.805, 7.69], [9.675, 3.99, 0.808]], "Si": [[2.02, 0.997, 0.913], [4.207, 10.035, 3.628], [4.982, 2.615, 2.732], [5.773, 4.358, 0.818], [1.96, 6.144, 6.415], [3.239, 8.098, 4.831], [10.076, 6.552, 8.707], [4.034, 6.704, 0.787], [5.063, 9.667, 0.915], [0.573, 1.97, 3.337], [7.324, 6.059, 9.444], [6.116, 3.647, 8.324], [3.45, 2.181, 7.216], [7.957, 1.699, 2.67], [7.843, 0.081, 0.241], [0.76, 3.684, 5.872], [7.604, 6.163, 4.202], [8.488, 4.932, 1.674], [2.5, 8.951, 0.583], [4.712, 9.611, 6.824], [3.185, 2.718, 4.356], [4.677, 5.46, 3.46], [0.543, 8.691, 6.65], [9.472, 0.882, 7.85], [8.37, 4.937, 6.907], [1.108, 3.926, 1.122], [0.989, 6.874, 1.473], [8.131, 8.03, 5.806], [0.367, 5.904, 3.647], [8.486, 7.747, 0.43], [3.965, 7.812, 8.898], [9.291, 0.109, 4.86], [7.399, 9.045, 7.943], [1.142, 2.705, 8.854], [8.439, 2.763, 10.17], [7.191, 9.153, 3.006], [2.15, 0.013, 8.363], [2.553, 5.19, 8.63], [1.117, 9.23, 2.985], [5.943, 1.24, 8.807]], "Y": [[5.256, 6.041, 6.248], [7.477, 2.608, 5.415]]}}, "structure_relaxed_by_dft": {"cubic_cell_side_angstrom": 10.263, "positions_angstrom": {"N": [[6.145, 0.021, 7.57], [6.007, 4.968, 9.454], [8.119, 6.329, 5.893], [3.49, 0.058, 0.982], [0.377, 0.333, 3.781], [4.811, 8.142, 0.164], [1.15, 5.879, 7.986], [9.762, 2.315, 8.907], [1.81, 4.02, 9.817], [1.362, 2.329, 1.807], [4.509, 9.327, 5.164], [7.398, 7.923, 4.157], [6.572, 2.448, 3.241], [7.952, 0.3, 3.704], [6.763, 4.264, 6.904], [10.184, 7.209, 0.102], [1.95, 1.305, 9.485], [4.812, 2.51, 8.292], [4.93, 5.644, 1.721], [5.536, 9.53, 2.565], [3.303, 5.243, 7.054], [8.71, 5.479, 8.543], [3.429, 0.444, 7.313], [1.801, 2.913, 7.261], [8.924, 5.44, 3.305], [7.465, 7.772, 9.202], [8.005, 9.039, 1.404], [7.37, 3.787, 1.173], [1.046, 5.358, 5.179], [8.484, 10.121, 8.883], [9.388, 3.8, 6.197], [7.175, 2.478, 9.027], [9.601, 8.808, 5.415], [1.114, 5.266, 2.153], [4.004, 3.884, 3.47], [8.507, 1.431, 1.033], [1.968, 7.871, 6.079], [1.117, 9.77, 1.305], [4.733, 8.008, 7.435], [3.857, 6.598, 4.448], [0.694, 10.201, 7.476], [0.45, 7.571, 2.986], [6.198, 5.317, 4.179], [7.847, 6.245, 0.863], [2.702, 9.118, 3.555], [1.484, 2.752, 4.563], [3.915, 1.431, 3.409], [6.144, 0.348, 0.012], [2.573, 7.415, 1.311], [2.527, 8.797, 9.119], [3.592, 6.221, 9.479], [8.864, 1.052, 6.242]], "O": [[4.02, 2.621, 5.773], [4.887, 3.009, 1.099], [9.272, 2.554, 3.379], [9.88, 7.807, 7.678], [9.669, 3.965, 0.8]], "Si": [[2.006, 0.988, 0.905], [4.2, 10.024, 3.595], [4.96, 2.627, 2.711], [5.771, 4.38, 0.829], [1.942, 6.151, 6.436], [3.218, 8.114, 4.852], [10.083, 6.572, 8.719], [4.051, 6.723, 0.789], [5.062, 9.679, 0.902], [0.582, 1.973, 3.341], [7.346, 6.061, 9.459], [6.138, 3.646, 8.343], [3.477, 2.179, 7.225], [7.992, 1.724, 2.647], [7.853, 0.079, 0.24], [0.789, 3.673, 5.884], [7.617, 6.184, 4.212], [8.5, 4.929, 1.699], [2.48, 8.947, 0.576], [4.721, 9.62, 6.836], [3.202, 2.707, 4.369], [4.664, 5.462, 3.455], [0.526, 8.704, 6.645], [9.489, 0.87, 7.853], [8.386, 4.958, 6.922], [1.106, 3.917, 1.118], [0.981, 6.868, 1.472], [8.119, 8.047, 5.836], [0.355, 5.899, 3.651], [8.499, 7.751, 0.442], [3.967, 7.828, 8.896], [9.281, 0.124, 4.865], [7.405, 9.042, 7.961], [1.163, 2.701, 8.85], [8.491, 2.759, 10.162], [7.186, 9.166, 2.997], [2.15, 0.006, 8.35], [2.55, 5.184, 8.658], [1.08, 9.231, 2.968], [5.971, 1.242, 8.813]], "Y": [[5.254, 6.033, 6.287], [7.503, 2.633, 5.43]]}}, "run_times": ["melt and quench on the learned potential PET-MAD-S 1.6 (with VASP's single points, to correct its pressure), 6 runs (97 to 99 atoms): 3,987 to 5,673 s each on 4 vCPUs (AMD EPYC).", "r²SCAN+rVV10 relaxation in VASP, 6 runs (97 to 99 atoms): 184 to 588 s each on 16 vCPUs (AMD EPYC, Intel Xeon).", "r²SCAN response to a field in VASP, 3 runs (99 atoms): 752 to 1,134 s each on 16 vCPUs (AMD EPYC).", "r²SCAN+rVV10 force constants in VASP, 3 runs (99 atoms): 389 to 686 s each on 16 vCPUs (AMD EPYC, Intel Xeon).", "r²SCAN+rVV10 elastic constants in VASP, 6 runs (97 to 99 atoms): 439 to 891 s each on 16 vCPUs (AMD EPYC, Intel Xeon).", "HSE06 levels in VASP, 4 runs (99 atoms): 63 to 328 s each on 16 vCPUs (AMD EPYC).", "r²SCAN optical spectrum in VASP, 4 runs (99 atoms): 218 to 832 s each on 16 vCPUs (AMD EPYC, Intel Xeon).", "r²SCAN response to a field in VASP, with no result: 114 s on 16 vCPUs (AMD EPYC)."]}